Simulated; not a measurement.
{"formula": "LuP5O14", "space_group": "C2/c", "property": "Bader charges", "method": {"name": "r²SCAN, with Bader's analysis of the density", "program": "our DFT code", "known_error": "In our tests on over 100 crystals, our DFT code's and VASP's mean charges of an element differed by 0.01 e in the median, and by about 0.3 e at most, in perchlorates, where our DFT code's match a calculation with all the electrons."}, "notes": ["Sites are numbered by element in the order of the structure's list, and are given only where an element's atoms differ by 0.05 e or more.", "A Bader charge is not an oxidation state: in a salt it's usually smaller, and in an alloy it also counts how the atoms share the space.", "Our own script averages the atoms' charges, and gives any maximum of the density on a bond between two like atoms of a non-metal or metalloid to those atoms.", "The remaining notes are on the crystal's structure and ground state.", "The gap in r²SCAN is typically 20 to 30% too narrow, by our tests."], "caution": "The crystal's structure or ground state is in some doubt; see the notes after the results.", "structure": {"cell": {"a": 12.843, "b": 12.714, "c": 12.36, "beta": 91.34}, "sites": [["Lu", "4e", 0, 0.0188, 0.25], ["Lu", "4e", 0, 0.4684, 0.25], ["P", "8f", 0.0242, 0.3506, 0.5343], ["P", "8f", 0.1446, 0.0345, 0.9991], ["P", "8f", 0.1496, 0.1684, 0.603], ["P", "8f", 0.1745, 0.2474, 0.2609], ["P", "8f", 0.1831, 0.3645, 0.8903], ["O", "8f", 0.0246, 0.401, 0.4274], ["O", "8f", 0.06, 0.4049, 0.6347], ["O", "8f", 0.0766, 0.0657, 0.0888], ["O", "8f", 0.0863, 0.2412, 0.5228], ["O", "8f", 0.0905, 0.1281, 0.6938], ["O", "8f", 0.0916, 0.3026, 0.943], ["O", "8f", 0.1098, 0.0397, 0.8854], ["O", "8f", 0.1133, 0.1531, 0.2862], ["O", "8f", 0.1245, 0.348, 0.2314], ["O", "8f", 0.1535, 0.4539, 0.8216], ["O", "8f", 0.1928, 0.0824, 0.5251], ["O", "8f", 0.244, 0.2742, 0.8346], ["O", "8f", 0.2466, 0.2366, 0.6355], ["O", "8f", 0.2499, 0.3967, 0.9932]], "relaxed_in": "r²SCAN", "starting_structure": "a measured one from the Crystallography Open Database"}, "values": {"mean_charges_e": {"Lu": 2.41, "P": 3.88, "O": -1.56}, "charges_of_unlike_sites_e": {"O1": -1.54, "O2": -1.54, "O3": -1.55, "O4": -1.6, "O5": -1.52, "O6": -1.59, "O7": -1.52, "O8": -1.53, "O9": -1.53, "O10": -1.52, "O11": -1.59, "O12": -1.6, "O13": -1.6, "O14": -1.59}, "mean_basin_volumes_Å3": {"Lu": 11.4, "P": 2.9, "O": 16.0}}, "ground_state": {"method": "r²SCAN", "program": "our DFT code", "energy_above_hull_meV_per_atom": 0, "magnetic_order": "none"}, "notes_on_the_results": {"notes": ["The remaining notes are on the crystal's structure and ground state.", "Learned potentials relaxed some other structures of this formula and put them higher, and DFT didn't calculate them, so one may still be lower."]}, "run_times": {"this_property": ["Our DFT code, r²SCAN single point with Bader charges (80 atoms, 36 k-points): 89 s on 16 vCPUs (Intel Xeon)."]}}